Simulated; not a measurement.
{"formula": "Pd4AlGe", "space_group": "Pmc2_1", "property": "optical response and colour of a metal", "method": {"name": "r²SCAN", "program": "dft", "known_error": "In our tests on 21 metals, its reflectance near 633 nm missed the measured one by 4 percentage points in the median, but by 19 to 28 in copper, TiN and AuAl₂, and in an earlier test by 38 in VN."}, "notes": ["The spectrum is that of independent particles, without local fields or spin–orbit coupling. The free electrons' damping isn't calculated, but taken as 0.1 eV. The transitions between bands are smeared by 0.1 eV, and their lifetimes, which would smooth peaks and dips, are left out.", "A reflectance is a flat surface's at normal incidence, and the colour is that of its mirror reflection in daylight. They and ε are means over polarisations. The film is free-standing and has that mean ε, and the sunlight is AM1.5G. The sphere is far smaller than the wavelength, and a value for a range is a mean over photon energy.", "The lowest plasmon is taken as the first energy at which ε₁ rises through zero with an ε₂ under 2, or under 5 if that zero is sharp. The strongest peak of energy loss can lie far higher. Over 8 eV ε₁ often grazes zero, so the plasmon can be many eV wide, and another zero could have counted. Its energy hasn't been tested against measurement."], "structure": {"cell": {"a": 4.003, "b": 7.73, "c": 5.691}, "sites": [["Pd", "2a", 0, 0.0641, 0], ["Pd", "2a", 0, 0.3124, 0.3815], ["Pd", "2b", 0.5, 0.1854, 0.6936], ["Pd", "2b", 0.5, 0.4462, 0.0823], ["Al", "2a", 0, 0.3706, 0.8137], ["Ge", "2b", 0.5, 0.137, 0.2575]], "relaxed_in": "r²SCAN", "starting_structure": "a guess, made by putting other elements into another crystal's structure, and relaxing or resizing it with learned potentials"}, "values": {"unscreened_plasma_energy_of_free_electrons_eV": 3.63, "least_unscreened_plasma_energy_over_polarisations_eV": 2.65, "polarisation_of_plasmon_and_onset": "along a", "lowest_plasmon_eV": 17.3, "interband_onset_eV": null, "reflectance_percent": {"450 nm": 50, "550 nm": 57, "633 nm": 62, "650 nm": 62}, "permittivity_at_633_nm": {"ε1": -7.3, "ε2": 22}, "interband_ε2": {"0.5 eV": 72, "0.75 eV": 46, "1 eV": 36, "1.25 eV": 33, "1.5 eV": 27, "2 eV": 20, "3 eV": 11, "5 eV": 6.5}, "plasmonic_quality_−ε1/ε2_at_633_nm": 0.34, "colour_CIELAB": {"L*": 81, "a*": 0, "b*": 7, "C*": 7}, "sunlight_absorbed_by_an_opaque_piece_percent": 40, "daylight_through_a_10_nm_film_percent": 25, "width_of_hyperbolic_range_eV": 0.0, "absorption_of_a_small_sphere_in_water_um2_per_um3": {"400 to 700 nm": 18, "700 to 1350 nm": 4.6}, "mean_interband_ε2_from_800_to_2500_nm": 40}, "ground_state": {"method": "r²SCAN", "program": "dft", "energy_above_hull_meV_per_atom": 4, "magnetic_order": "none"}, "notes_on_the_results": {"notes": ["The free electrons' plasma energy is 3.63 eV (4.5 along a, 2.7 along b and 3.5 along c). The plasmon is given for light polarised along a, where the crystal conducts best. That polarisation's ε₁ first rises through zero at 0.97 eV, but with an ε₂ of 40 that is too damped to count as a plasmon. The lowest zero that is sharp, or has little loss, is the plasmon at 17.30 eV.", "For light polarised along a, the ε₂ of the transitions between bands is already over 1 at 0.3 eV, the lowest energy that is looked at, so no onset is given. A clear window, in which it stays under 1 just above the plasmon, is looked for only where the plasmon lies under 5 eV.", "At 633 nm, depending on the polarisation, it reflects 61% along a, 66% along b and 58% along c, a contrast of 9 points by the unrounded values.", "The absorption of a small sphere of it in water has no strong, clear peak between 0.5 and 5 eV, but rises to 60 μm² per μm³ by 5 eV. The sphere's plasmon needs ε₁ near −3.5 and a small ε₂.", "From 5.27 eV to 6.28 eV, ε₁ is negative for one polarisation and positive for another, and that is the widest of several such stretches. But to count as hyperbolic it has to be larger in size than ε₂ in both, and no such range is 0.05 eV wide. Within that stretch it comes nearest at 5.56 eV, where ε is −0.04 + 6.3i along a, −0.30 + 6.1i along b and 0.41 + 6.2i along c."]}, "run_times": {"this_property": ["r²SCAN single point with independent-particle optics (12 atoms, 320 k-points, 160-point k-mesh for the optics, 185 bands, k·p interpolation between the k-points): 2.5 min on 4 vCPUs (AMD EPYC)."]}}